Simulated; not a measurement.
{"formula": "LiCdF4", "space_group": "P-1", "property": "effective masses", "method": {"name": "r²SCAN without spin–orbit coupling or phonons, as the bare bands' conductivity masses, averaged over each edge's carriers at 300 K", "program": "The DFT code and BoltzTraP2 26.3.1"}, "notes": ["A carrier's mass is the harmonic mean over directions.", "The distance to the next band is the least at one k-point, among the states within 0.1 eV of the edge.", "A density-of-states mass is that of one band with both spins which would hold as many carriers.", "The moments are held in their order, which a real crystal may have lost at 300 K. Another order, even of nearly the same energy, can halve or double a heavy mass.", "Coordinates of k are in the reciprocal axes of the conventional cell.", "The remaining notes are on the crystal's structure and ground state.", "Where the moments lie on non-metals, the gap in r²SCAN can be far narrower than a hybrid functional's.", "r²SCAN can choose the wrong magnetic order, or give one to a crystal that really has none."], "caution": "Some of these results are doubtful; see the notes after them.", "structure": {"cell": {"a": 5.243, "b": 5.503, "c": 6.048, "alpha": 115.5, "beta": 108.82, "gamma": 96.65}, "sites": [["Li", "2i", 0.1381, 0.3971, 0.3127], ["Cd", "2i", 0.3358, 0.1481, 0.7613], ["F", "2i", 0.0175, 0.7239, 0.4569], ["F", "2i", 0.2295, 0.8819, 0.9564], ["F", "2i", 0.3475, 0.4783, 0.1434], ["F", "2i", 0.3628, 0.1229, 0.3528]], "relaxed_in": "r²SCAN", "starting_structure": "a calculated one from the Alexandria database"}, "values": {"electron_mass_mₑ": 9.2, "electron_masses_by_direction_mₑ": {"at 6° from the normal to the ab plane": 4.0, "at 8° from b": 22, "at 3° from a": 39}, "electron_density_of_states_mass_mₑ": 8.7, "effective_density_of_conduction_states_at_300_K_per_cm3": 6.4e+20, "conduction_bottom_at": "near k = (0.1, 0.03, −0.33)", "distance_to_the_next_conduction_band_of_its_spin_eV": 0.0, "distance_to_the_conduction_bottom_of_the_other_spin_eV": 4.4, "hole_mass_mₑ": 7.1, "hole_masses_by_direction_mₑ": {"at 12° from c": 4.6, "at 15° from the normal to the ac plane": 8.5, "at 9° from the normal to the bc plane": 11}, "hole_density_of_states_mass_mₑ": 5.7, "effective_density_of_valence_states_at_300_K_per_cm3": 3.4e+20, "valence_top_at": "near k = (0.41, 0.03, −0.06)", "distance_to_the_next_valence_band_of_its_spin_eV": 0.0, "distance_to_the_valence_top_of_the_other_spin_eV": 0.13}, "ground_state": {"method": "r²SCAN", "program": "dft", "energy_above_hull_meV_per_atom": 93, "magnetic_order": "ferromagnetic", "kind_of_order_is_decided_in_this_method": false}, "notes_on_the_results": {"notes": ["The gap of these bands, 1.23 eV, is well under HSE06's, 2.79, so their edges may be other states than the real ones, or have other shapes.", "The remaining notes are on the crystal's structure and ground state.", "The magnetic order is undecided, since the lowest states are too close to rank with confidence.", "The gap depends on the order: in r²SCAN and on the same k-points, another state, with opposed spins and no net moment, has a gap that is 0.11 eV wider."], "on_the_method": {"known_error": "We have no test on magnets or on bands as narrow as its electrons' and holes', whose masses depend strongly on the functional, and whose real carriers often hop as small polarons."}}, "run_times": {"this_property": ["r²SCAN single point with band energies, 6 runs (12 atoms, 288 k-points, spin-polarised): from 20 s (bands at 2 k-points) to 42 s (bands at 197 k-points) on 16 vCPUs (Intel Xeon), summing to 3.0 min.", "BoltzTraP2, band interpolation and Boltzmann transport (12 atoms, 13 bands, 678 irreducible k-points): 24 s on 4 vCPUs (AMD EPYC).", "Together these used 50 vCPU-minutes."]}}